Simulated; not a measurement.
{"formula": "Ba2AlGeP", "space_group": "P2_1/m", "property": "Bader charges", "method": {"name": "r²SCAN+rVV10, with Bader's analysis of the density", "program": "our DFT code", "known_error": "In our tests on over 100 crystals, our DFT code's and VASP's mean charges of an element differed by 0.01 e in the median, and by about 0.3 e at most, in perchlorates, where our DFT code's match a calculation with all the electrons."}, "notes": ["A Bader charge is not an oxidation state: in a salt it's usually smaller, and in an alloy it also counts how the atoms share the space.", "Our own script averages the atoms' charges, and gives any maximum of the density on a bond between two like atoms of a non-metal or metalloid to those atoms."], "caution": "The crystal's structure or ground state is in some doubt; see the notes after the results.", "structure": {"cell": {"a": 7.861, "b": 4.367, "c": 9.883, "beta": 107.35}, "sites": [["Ba", "2e", 0.1892, 0.25, 0.4061], ["Ba", "2e", 0.2298, 0.25, 0.9568], ["Al", "2e", 0.5168, 0.25, 0.7373], ["Ge", "2e", 0.6591, 0.25, 0.2999], ["P", "2e", 0.8207, 0.25, 0.8242]], "relaxed_in": "r²SCAN+rVV10", "starting_structure": "a calculated one from the Alexandria database"}, "values": {"mean_charges_e": {"Ba": 1.3, "Al": 1.45, "Ge": -2.07, "P": -1.98}, "mean_basin_volumes_Å3": {"Ba": 30.6, "Al": 14.1, "Ge": 48.8, "P": 37.8}}, "ground_state": {"method": "r²SCAN+rVV10", "program": "our DFT code", "energy_above_hull_meV_per_atom": 50, "magnetic_order": "none"}, "notes_on_the_results": {"notes": ["The remaining notes are on the crystal's structure and ground state.", "In r²SCAN+rVV10, a gap as narrow as this crystal's is often half the real one, or less."]}, "run_times": {"this_property": ["Our DFT code, r²SCAN+rVV10 single point with Bader charges (10 atoms, 120 k-points): 11 s on 16 vCPUs (AMD EPYC)."]}}